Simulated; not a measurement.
{"series": "Ge in place of Si at the dislocations of Si", "what_changes": "the dislocation", "about": "These values are gathered from the members' own records, and the series may have further members that aren't given here. A pair of members is compared in the methods that have both. The methods disagree on it if two put it in opposite orders, each by more than any stated margin, and it's otherwise too close to tell if one is within that margin. Signs are counted likewise. A percentage is null where the mean size is within the margin. Agreement between methods doesn't show that they're right.", "quantities": [{"quantity": "the binding energy at the best place found, with the Fermi level at mid-gap unless a note says otherwise, in eV (positive for attraction)", "methods_and_checks": ["Plane-wave PAW DFT, on periodic arrays of dislocations 1 to 4 nm apart. r²SCAN relaxed the structures, and the other methods are single points. This kind of calculation missed its small check against measurements. In Si, r²SCAN binds neutral O 44% and neutral B 90% more strongly than measured, and neutral Au 53% more weakly, though measurements average over sites. A weaker check of sites, mostly against images of nitride alloys, passed with 9 of 10: in eight cases in GaN, AlN and diamond (four from one experiment) r²SCAN puts the solute on the observed side of the core, as its size alone would, and in GaN it picks the dislocation that gathers more Al, but not the one that gathers more Mg. Binding energies in other hosts, and the charge levels, are unchecked."], "members": [{"member": "30° Shockley partial", "r²SCAN": 0.06, "HSE06": 0.06, "dielectric-dependent r²SCAN hybrid": 0.06}, {"member": "90° Shockley partial (double period)", "note": "Its record lists doubts.", "r²SCAN": 0.09, "HSE06": 0.1, "dielectric-dependent r²SCAN hybrid": 0.09}, {"member": "90° Shockley partial (single period)", "r²SCAN": 0.09, "HSE06": 0.1, "dielectric-dependent r²SCAN hybrid": 0.09}, {"member": "Frank partial of interstitial type", "r²SCAN": 0.13, "HSE06": 0.14, "dielectric-dependent r²SCAN hybrid": 0.13}, {"member": "Frank partial of vacancy type", "r²SCAN": 0.13, "HSE06": 0.15, "dielectric-dependent r²SCAN hybrid": 0.13}, {"member": "perfect 60° dislocation (glide set)", "note": "In r²SCAN the clean cell would itself take up charge at that Fermi level, so the neutral line isn't the true reference there.", "r²SCAN": 0.16, "HSE06": 0.17, "dielectric-dependent r²SCAN hybrid": 0.16}, {"member": "Lomer edge dislocation", "note": "Its record lists doubts.", "r²SCAN": 0.2, "HSE06": 0.21, "dielectric-dependent r²SCAN hybrid": 0.2}, {"member": "perfect screw dislocation (glide set)", "r²SCAN": 0.06, "HSE06": 0.06, "dielectric-dependent r²SCAN hybrid": 0.06}], "agreement": {"margin": 0.03, "all methods": {"on_each_member's_sign": {"agree": 8, "disagree": 0}, "on_each_pair's_order": {"agree": 19, "disagree": 0, "too_close_to_tell": 9}}, "HSE06 against r²SCAN": {"on_each_member's_sign": {"agree": 8, "disagree": 0}, "on_each_pair's_order": {"agree": 19, "disagree": 0, "too_close_to_tell": 9}, "mean_difference": 0.00875, "mean_absolute_difference_as_percent_of_the_mean_size": 7.6, "mean_absolute_difference_in_changes_between_members_as_percent_of_their_mean_size": 11.6}, "dielectric-dependent r²SCAN hybrid against r²SCAN": {"on_each_member's_sign": {"agree": 8, "disagree": 0}, "on_each_pair's_order": {"agree": 19, "disagree": 0, "too_close_to_tell": 9}, "mean_difference": 0.0, "mean_absolute_difference_as_percent_of_the_mean_size": 0.0, "mean_absolute_difference_in_changes_between_members_as_percent_of_their_mean_size": 0.0}}}]}